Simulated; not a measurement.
{"formula": "Pt6In2H", "space_group": "Fm-3m", "property": "plasma frequency and Fermi velocity", "method": {"name": "r²SCAN", "program": "The DFT code and BoltzTraP2 26.3.1", "known_error": "In our tests on 28 metals, its plasma frequencies missed the measured ones by 13% in the median and were mostly too high, most of all in the magnets Fe and FeSn, at 1.7 and 2.6 times the measured."}, "notes": ["BoltzTraP2 interpolated the bands from 364 irreducible k-points. The sums over the Fermi surface are at 300 K, without spin–orbit coupling. The plasma frequency is Drude's, unscreened. All electrons are taken to have one mean free path λ, which isn't calculated. Correlations that make electrons heavier are left out."], "values": {"plasma_frequency_eV": 3.67, "rms_fermi_velocity_1e5_m_per_s": 3.88, "resistivity_times_mean_free_path_1e-16_ohm_m2": 15.7}, "structure": {"cell": {"a": 8.088}, "sites": [["Pt", "24e", 0.2528, 0, 0], ["In", "8c", 0.25, 0.25, 0.25], ["H", "4a", 0, 0, 0]], "relaxed_in": "r²SCAN", "starting_structure": "a calculated one from the Alexandria database"}, "ground_state": {"method": "r²SCAN", "program": "dft", "energy_above_hull_meV_per_atom": 21, "magnetic_order": "none"}, "notes_on_the_results": {"notes": ["On their own k-mesh, these sums have 0.51 states per eV and atom at the Fermi level.", "The remaining notes are on the crystal's structure and ground state.", "Spin–orbit coupling takes the ground state's density of states at the Fermi level from 0.52 to 0.40 per eV per atom."]}, "run_times": {"this_property": ["r²SCAN single point with band energies, 3 runs (9 atoms, 7×7×7 k-mesh): from 4 s (bands at 29 k-points) to 7 s (bands at 145 k-points) on 4 vCPUs (AMD EPYC), summing to 16 s.", "r²SCAN single point with band energies, 4 runs (9 atoms, 7×7×7 k-mesh): from 9 s (bands at 364 k-points) to 22 s (bands at 320 k-points) on 16 vCPUs, summing to 65 s.", "BoltzTraP2, band interpolation and Boltzmann transport, 4 runs (9 atoms, 10 bands): from 6 s (29 irreducible k-points) to 12 s (145 irreducible k-points) on 4 vCPUs (AMD EPYC), summing to 36 s.", "Together these used 21 vCPU-minutes."]}}